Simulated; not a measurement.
{"formula": "CaCo2Si4O12", "space_group": "C2", "property": "magnetic ground state among collinear orders", "method": {"name": "r²SCAN+U (U = 2.3 eV on Co)", "program": "dft", "known_error": "On oxides and halides with a U in our tests, it told rightly whether a magnet has a net moment or is an antiferromagnet in 158 of 184, missed measured ordered moments by 0.3 μB on average, and gave an order to 10 of 11 that really have none. Its competing phases and elements may have used any of our builds. Put on one zero, their energies agreed within 0.13 meV per atom in nine of ten, but about one magnetic run in fifty ended in another state."}, "notes": ["The moments are spins alone, and a site's is that within a sphere whose radius is about 0.4 of its atom's shortest bond.", "A label such as Co1 counts that element's sites, in the structure's order.", "In our tests on oxides, the gap in r²SCAN with a U missed measured ones by 0.5 eV on average, and was about as often too wide as too narrow."], "caution": "Some of these results are doubtful; see the notes after them.", "values": {"magnetic_order": "ferrimagnetic", "kind_of_order_is_decided_in_this_method": false, "net_moment_μB_per_formula_unit": 0.0, "site_moments_μB": {"Co1": 3.01, "Co2": -3.08, "O3": -0.11, "O5": 0.13}, "list_of_orders": [{"order": "spins opposed in half of the Co1–Co2 pairs at 3.16 Å, all of the Co1–Co1 pairs at 5.26 Å and all of the Co1–Co2 pairs at 5.45 Å", "energy_meV_per_magnetic_atom": -11.9}, {"order": "the ground state's order (spins opposed in all of the Co1–Co2 pairs at 3.16 Å, none of the Co1–Co1 pairs at 5.26 Å and all of the Co1–Co2 pairs at 5.45 Å)", "energy_meV_per_magnetic_atom": -11.8}, {"order": "spins opposed in half of the Co1–Co2 pairs at 3.16 Å, all of the Co1–Co1 pairs at 5.26 Å and half of the Co1–Co2 pairs at 5.45 Å", "energy_meV_per_magnetic_atom": -11.7}, {"order": "parallel spins", "energy_meV_per_magnetic_atom": 0}]}, "structure": {"cell": {"a": 9.598, "b": 8.795, "c": 5.267, "beta": 107.02}, "sites": [["Ca", "2a", 0, -0.0012, 0], ["Co", "2a", 0, 0.4107, 0], ["Co", "2b", 0, 0.2102, 0.5], ["Si", "4c", 0.2087, 0.7095, 0.0182], ["Si", "4c", 0.2093, 0.889, 0.5254], ["O", "4c", 0.1135, 0.2172, 0.889], ["O", "4c", 0.1139, 0.3726, 0.3773], ["O", "4c", 0.1345, 0.0532, 0.4419], ["O", "4c", 0.1447, 0.8175, 0.7546], ["O", "4c", 0.15, 0.5402, 0.9626], ["O", "4c", 0.1495, 0.7948, 0.2434]], "relaxed_in": "r²SCAN+U (U = 2.3 eV on Co)", "starting_structure": "a calculated one from the Alexandria database"}, "ground_state": {"method": "r²SCAN+U", "program": "dft", "energy_above_hull_meV_per_atom": 73}, "notes_on_the_results": {"notes": ["By their coarse meshes of k-points, the list's energies can be several meV off.", "Spins are opposed in all of the Co1–Co2 pairs at 3.17 Å.", "This is the lowest state found from 12 collinear starts. The list's distances and energies, per Co, are from rougher runs with fewer k-points, on the structure relaxed from parallel spins. With the two compared states relaxed and with the full k-points, this state lies 13.2 meV per Co below parallel spins. The order that is lowest in the list has no final run to set against this one, so the pattern of the opposed spins is in doubt. The list leaves out further states, from −11.6 up.", "The electrons with a U may settle in several states, and this is the lowest that a search found in this cell."]}}